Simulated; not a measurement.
{"material": "amorphous SiO₂/largely crystalline HfO₂ with an oxide layer of B, at 10.9×10¹⁴ cations/cm²", "family": "thinner and thicker dipole layers between amorphous silica and largely crystalline hafnia", "design": {"dopant": "B", "codopant": null, "share": 50, "cations": 12}, "added_cations_1e14_per_cm2": {"B": 10.88}, "method": "Learned potentials made this structure. NEP89 quenched the two films, and PET-MAD relaxed them, and then, with every mass set to 25 u, melted the middle of the stack at 5000 K, held it at 3200 K for 4.5 ps, cooled it to 1400 K in 9 ps and then to 100 K, and relaxed it. r²SCAN at 500 eV (PAW, Γ point, dipole correction) then relaxed it for up to 12 steps, towards 0.12 eV/Å. Atoms tagged 0 stayed where the potentials put them, and those tagged 2 moved as one body. The undoped stacks' and crystalline oxides' values were calculated beforehand in the DFT code, with the same PAW files. A threshold shift is the vacuum step of a blank, which is the same stack with a layer of HfO₂, less this stack's. The blank's layer has as many cations as this one. What HSE06 adds to the blank is taken from a blank with eight. No cell was tested for whether bonds still join the silica to the hafnia.", "check_against_measurements": "At this dose the method failed its check. With La, Al and Y, mean shifts from the blank were 0.37 V off, where predicting no shift gives 0.29, though the three came out in the measured order. From the stack with no layer, which wasn't the check's zero, they were 0.20 V off. The measured values were interpolated or scaled from other doses, and the other elements and quantities are unchecked at this one. No measured shift was compared for B.", "limits": "There is no silicon channel, gate metal or fixed charge, and the layer was put at the interface by hand. The potentials have no explicit long-range electrostatics. PET-MAD's energies favour large dipoles more than r²SCAN's do, so it probably exaggerates differences between layers. The slab's free faces can set its gap. The melt's height is fixed by an assumed volume for each oxide, which the added thickness mostly repeats.", "note": "This is one small glass. Its step scatters from glass to glass by 0.6 to 1.2 V, depending on the layer, so only the mean of many is a prediction. A state's shares are as the DFT code divides it among the atoms, and another division would give other shares.", "zero_of_the_shifts": "The blank only adds HfO₂ to HfO₂, which should shift nothing, yet its vacuum step lies 0.41 ± 0.05 V from that of the stack with no layer, for an unknown cause. So the zero of these shifts is unsure by about that much, and those from the blank were mostly more negative than the measured ones. This layer's mean shift is negative from the blank and positive from the stack with no layer, so the calculation doesn't show which way it moves a threshold.", "threshold_shift_of_all_cells_V": {"mean": -0.184, "standard_error": 0.105, "cells": 127, "mean_from_the_stack_with_no_layer": 0.22}, "r2SCAN": {"vacuum_step_hafnia_less_silica_eV": -1.236, "slab_gap_eV": 4.451, "highest_filled_state_shares": {"O": 0.96, "Si": 0.0, "Hf": 0.04, "B": 0.0}, "lowest_empty_state_shares": {"O": 0.38, "Si": 0.0, "Hf": 0.62, "B": 0.0}, "threshold_shift_V": -0.11, "largest_force_left_eV_per_angstrom": 0.06, "dopants": {"B": {"effective_coordination_number": 2.96, "oxygen_bond_angstrom": 1.369, "share_of_its_oxygens_on_Si": 0.38, "share_of_its_oxygens_on_Hf": 0.41}}, "Si_O_Si_bridges": 41, "oxygens_on_one_Si": 14, "O_O_bonds": 0}, "HSE06_on_that_structure": {"vacuum_step_hafnia_less_silica_eV": -1.346, "slab_gap_eV": 5.509}, "structure_from_the_learned_potentials": {"cell_angstrom": [10.5, 10.5, 30.0], "elements": "O Si Si Si O O O Si O O O O O O O Si O O Si Si O O Si O O Si O O Si O Si O Si O Si O O O Si O O O O O Si Si O O O Si O O O O Si O O Si O O O O O Si O Si O Si Si Si O O O O Hf O O O Hf Hf O Hf O Hf Hf O O Hf O O O O Hf O O O O Hf Hf O O O Hf O O Hf O O O O Hf O Hf Hf O O Hf Hf Hf O O O O O O O O O Hf O O Hf Hf Hf Hf O O O O Hf O O O O O O O B O B O O O O O B B B O O O B B O O B O O O B B B O B", "tags": "000101011001010100111011011100010111100000010000100101010111101011000101121212111112222212121112122222221121222112121211212212111121221211222111111111111111111111111111111111", "positions_angstrom": [[7.743, 0.365, 5.744], [9.655, 6.299, 8.363], [7.18, 1.645, 6.619], [8.508, 6.658, 11.253], [1.966, 5.513, 5.946], [2.669, 3.877, 9.878], [10.245, 7.582, 7.578], [2.746, 9.55, 10.436], [1.651, 0.052, 11.062], [6.762, 8.245, 5.55], [7.498, 1.3, 8.197], [5.195, 0.579, 16.435], [8.402, 5.485, 7.712], [6.823, 0.876, 14.353], [0.429, 5.288, 8.285], [1.4, 10.36, 14.676], [3.124, 0.401, 6.971], [3.268, 7.054, 7.709], [3.078, 8.502, 12.936], [3.19, 4.061, 11.391], [4.768, 6.499, 9.878], [9.973, 4.476, 5.993], [5.547, 5.823, 11.136], [7.145, 5.862, 10.827], [5.882, 6.712, 7.537], [2.134, 5.91, 13.522], [8.507, 8.242, 11.613], [7.149, 9.938, 10.257], [1.796, 0.036, 7.841], [5.55, 1.588, 6.42], [4.544, 6.226, 8.295], [4.17, 10.285, 10.764], [3.195, 3.532, 8.387], [9.425, 6.574, 9.93], [1.129, 2.393, 12.725], [1.23, 1.24, 13.84], [0.234, 3.587, 13.425], [1.057, 1.199, 8.735], [6.973, 10.341, 8.746], [4.412, 6.795, 5.41], [4.245, 4.676, 7.913], [9.366, 8.758, 5.558], [4.045, 2.17, 8.496], [4.805, 4.374, 11.339], [7.913, 9.271, 6.139], [8.308, 4.665, 6.315], [7.144, 5.593, 5.511], [2.264, 9.379, 8.886], [2.656, 2.819, 12.303], [2.872, 6.86, 6.131], [5.365, 10.351, 8.388], [9.666, 10.45, 10.363], [7.734, 9.245, 7.788], [5.397, 4.879, 13.993], [6.051, 6.814, 5.925], [0.316, 2.138, 11.315], [7.751, 3.126, 6.289], [8.437, 9.812, 11.222], [2.744, 8.212, 11.354], [5.458, 2.935, 15.291], [3.169, 7.123, 13.775], [1.903, 3.441, 7.375], [8.982, 5.927, 12.651], [0.908, 4.65, 6.852], [2.436, 5.326, 12.06], [6.222, 1.552, 15.694], [0.64, 10.018, 6.869], [0.274, 8.526, 6.378], [4.538, 0.976, 7.538], [0.507, 0.886, 10.295], [1.712, 7.989, 5.74], [8.12, 0.158, 12.562], [8.667, 4.228, 17.642], [2.186, 5.8, 22.768], [7.218, 3.902, 19.149], [10.159, 2.304, 22.562], [6.17, 7.702, 20.821], [2.186, 9.3, 22.771], [4.839, 2.192, 20.46], [4.827, 5.896, 20.49], [10.003, 7.982, 16.63], [10.137, 5.75, 20.455], [0.626, 6.519, 13.494], [3.652, 9.299, 24.169], [6.316, 0.556, 23.067], [7.432, 2.307, 22.769], [4.904, 5.805, 22.585], [6.316, 7.554, 23.067], [7.516, 1.858, 16.575], [4.947, 0.553, 24.541], [10.172, 2.948, 15.685], [7.762, 4.056, 24.585], [9.967, 2.459, 20.434], [3.428, 4.801, 19.74], [8.752, 4.177, 20.572], [7.429, 9.305, 22.772], [3.084, 9.694, 18.944], [3.652, 2.298, 24.169], [8.909, 2.304, 24.149], [10.201, 7.554, 24.516], [7.761, 0.557, 24.584], [10.157, 5.803, 22.562], [3.651, 5.799, 24.167], [4.904, 9.304, 22.586], [0.919, 7.242, 20.881], [3.952, 9.754, 17.07], [2.504, 7.548, 24.585], [1.045, 0.978, 20.798], [2.504, 4.049, 24.585], [4.947, 7.55, 24.542], [1.072, 0.549, 23.05], [4.417, 8.02, 16.271], [1.898, 8.06, 19.264], [1.072, 4.049, 23.047], [5.529, 9.055, 18.598], [2.504, 0.548, 24.59], [9.472, 6.11, 17.277], [8.909, 5.803, 24.149], [1.929, 3.934, 18.785], [2.525, 7.364, 17.518], [10.202, 4.051, 24.518], [5.932, 0.548, 20.879], [10.199, 0.554, 24.517], [4.947, 4.052, 24.543], [6.22, 5.77, 19.027], [4.905, 2.306, 22.586], [5.748, 2.658, 18.805], [8.358, 9.221, 19.086], [4.661, 9.398, 20.431], [3.598, 7.586, 20.409], [2.187, 2.298, 22.771], [7.036, 7.76, 18.905], [1.071, 7.55, 23.047], [8.908, 9.303, 24.149], [9.266, 2.197, 17.297], [7.431, 5.804, 22.77], [0.585, 5.585, 18.55], [8.443, 2.031, 19.232], [7.762, 7.554, 24.584], [6.316, 4.055, 23.068], [10.157, 9.304, 22.562], [5.925, 4.008, 20.965], [0.843, 4.056, 20.808], [0.263, 9.148, 19.087], [7.504, 6.908, 16.886], [2.429, 3.924, 16.896], [3.771, 5.765, 16.262], [4.799, 10.288, 11.984], [0.376, 2.583, 18.616], [9.936, 5.89, 13.613], [6.47, 4.937, 16.1], [5.509, 6.7, 12.515], [2.841, 2.194, 19.62], [9.712, 5.16, 14.849], [8.844, 6.608, 19.125], [9.572, 9.521, 18.609], [3.566, 7.048, 16.673], [2.347, 1.17, 20.431], [10.428, 9.882, 15.191], [3.411, 0.536, 21.031], [2.262, 4.821, 14.72], [5.772, 6.178, 13.751], [2.817, 4.816, 15.975], [5.819, 0.649, 12.209], [4.42, 9.424, 12.997], [6.895, 0.553, 13.057], [6.485, 6.873, 14.701], [1.846, 9.28, 13.579], [2.418, 10.361, 15.932], [10.235, 3.82, 14.687], [6.773, 6.268, 15.902], [10.034, 9.327, 16.36], [9.628, 10.266, 17.355], [5.771, 4.234, 15.143]]}, "structure_after_r2SCAN": {"cell_angstrom": [10.5, 10.5, 30.0], "elements": "O Si Si Si O O O Si O O O O O O O Si O O Si Si O O Si O O Si O O Si O Si O Si O Si O O O Si O O O O O Si Si O O O Si O O O O Si O O Si O O O O O Si O Si O Si Si Si O O O O Hf O O O Hf Hf O Hf O Hf Hf O O Hf O O O O Hf O O O O Hf Hf O O O Hf O O Hf O O O O Hf O Hf Hf O O Hf Hf Hf O O O O O O O O O Hf O O Hf Hf Hf Hf O O O O Hf O O O O O O O B O B O O O O O B B B O O O B B O O B O O O B B B O B", "tags": "000101011001010100111011011100010111100000010000100101010111101011000101121212111112222212121112122222221121222112121211212212111121221211222111111111111111111111111111111111", "positions_angstrom": [[7.743, 0.365, 5.744], [9.655, 6.299, 8.363], [7.18, 1.645, 6.619], [8.495, 6.756, 11.225], [1.966, 5.513, 5.946], [2.703, 3.906, 9.88], [10.245, 7.582, 7.578], [2.72, 9.583, 10.431], [1.667, 0.134, 11.051], [6.762, 8.245, 5.55], [7.498, 1.3, 8.197], [5.071, 0.804, 16.285], [8.402, 5.485, 7.712], [6.748, 1.226, 14.257], [0.429, 5.288, 8.285], [1.285, 10.521, 14.621], [3.124, 0.401, 6.971], [3.268, 7.054, 7.709], [2.968, 8.634, 12.956], [3.236, 4.146, 11.381], [4.721, 6.56, 9.86], [9.973, 4.476, 5.993], [5.526, 5.935, 11.116], [7.116, 5.996, 10.806], [5.882, 6.712, 7.537], [2.125, 6.027, 13.454], [8.542, 8.33, 11.616], [7.157, 9.972, 10.26], [1.796, 0.036, 7.841], [5.55, 1.588, 6.42], [4.544, 6.226, 8.295], [4.164, 10.278, 10.726], [3.195, 3.532, 8.387], [9.42, 6.621, 9.916], [1.126, 2.541, 12.672], [1.206, 1.377, 13.758], [0.217, 3.73, 13.357], [1.057, 1.199, 8.735], [6.973, 10.341, 8.746], [4.412, 6.795, 5.41], [4.245, 4.676, 7.913], [9.366, 8.758, 5.558], [4.045, 2.17, 8.496], [4.85, 4.456, 11.337], [7.913, 9.271, 6.139], [8.308, 4.665, 6.315], [7.144, 5.593, 5.511], [2.264, 9.379, 8.886], [2.674, 2.937, 12.312], [2.872, 6.86, 6.131], [5.365, 10.351, 8.388], [9.659, 10.553, 10.412], [7.734, 9.245, 7.788], [5.232, 5.151, 13.982], [6.051, 6.814, 5.925], [0.348, 2.258, 11.252], [7.751, 3.126, 6.289], [8.427, 9.9, 11.25], [2.661, 8.28, 11.386], [5.314, 3.222, 15.285], [3.12, 7.256, 13.782], [1.903, 3.441, 7.375], [8.944, 6.002, 12.604], [0.908, 4.65, 6.852], [2.511, 5.442, 12.015], [6.095, 1.829, 15.612], [0.64, 10.018, 6.869], [0.274, 8.526, 6.378], [4.538, 0.976, 7.538], [0.512, 0.958, 10.297], [1.712, 7.989, 5.74], [8.06, 0.244, 12.579], [8.534, 4.542, 17.524], [2.011, 6.188, 22.676], [7.059, 4.279, 19.019], [9.984, 2.693, 22.47], [6.022, 8.074, 20.73], [2.012, 9.688, 22.679], [4.688, 2.574, 20.372], [4.665, 6.274, 20.399], [9.853, 8.302, 16.578], [9.982, 6.119, 20.374], [0.616, 6.616, 13.337], [3.477, 9.687, 24.077], [6.142, 0.944, 22.975], [7.257, 2.695, 22.678], [4.729, 6.193, 22.493], [6.142, 7.942, 22.975], [7.368, 2.142, 16.524], [4.772, 0.941, 24.45], [10.078, 3.1, 15.603], [7.588, 4.444, 24.494], [9.775, 2.827, 20.359], [3.244, 5.22, 19.647], [8.588, 4.553, 20.452], [7.254, 9.694, 22.68], [2.962, 10.067, 18.858], [3.477, 2.687, 24.077], [8.734, 2.692, 24.058], [10.026, 7.942, 24.424], [7.586, 0.945, 24.492], [9.983, 6.191, 22.47], [3.476, 6.187, 24.075], [4.729, 9.693, 22.494], [0.76, 7.616, 20.782], [3.855, 9.983, 16.991], [2.329, 7.937, 24.493], [0.889, 1.361, 20.728], [2.329, 4.437, 24.493], [4.773, 7.939, 24.45], [0.897, 0.937, 22.958], [4.357, 8.23, 16.21], [1.763, 8.439, 19.186], [0.897, 4.437, 22.955], [5.389, 9.397, 18.505], [2.329, 0.937, 24.498], [9.328, 6.419, 17.21], [8.734, 6.191, 24.057], [1.759, 4.274, 18.732], [2.408, 7.762, 17.432], [10.028, 4.439, 24.426], [5.784, 0.936, 20.779], [10.025, 0.942, 24.425], [4.773, 4.441, 24.451], [6.047, 6.141, 18.929], [4.73, 2.694, 22.494], [5.577, 3.04, 18.706], [8.232, 9.55, 18.992], [4.516, 9.782, 20.345], [3.445, 7.975, 20.341], [2.012, 2.686, 22.679], [6.891, 8.11, 18.818], [0.897, 7.938, 22.955], [8.733, 9.692, 24.058], [9.127, 2.456, 17.226], [7.256, 6.193, 22.678], [0.438, 5.934, 18.455], [8.265, 2.383, 19.157], [7.587, 7.942, 24.492], [6.142, 4.443, 22.976], [9.982, 9.692, 22.47], [5.761, 4.39, 20.862], [0.668, 4.432, 20.73], [0.145, 9.552, 19.011], [7.357, 7.242, 16.806], [2.288, 4.119, 16.861], [3.568, 6.011, 16.284], [4.739, 10.36, 11.968], [0.2, 2.932, 18.559], [9.928, 6.004, 13.529], [6.291, 5.257, 16.092], [5.427, 6.893, 12.433], [2.683, 2.597, 19.593], [9.722, 5.322, 14.775], [8.68, 6.936, 19.037], [9.444, 9.87, 18.526], [3.44, 7.322, 16.618], [2.192, 1.549, 20.376], [10.278, 10.164, 15.106], [3.255, 0.894, 20.95], [2.209, 4.958, 14.667], [5.648, 6.428, 13.697], [2.687, 5.016, 15.95], [5.769, 0.709, 12.162], [4.281, 9.591, 13.023], [6.839, 0.717, 13.02], [6.375, 7.14, 14.618], [1.702, 9.361, 13.594], [2.285, 10.534, 15.882], [10.2, 3.976, 14.614], [6.62, 6.578, 15.849], [9.877, 9.634, 16.281], [9.488, 10.601, 17.264], [5.613, 4.522, 15.138]]}, "run_times": ["melt and quench of 2 cells with the learned potential PET-MAD, 64 runs (174 atoms): 2,327 to 4,877 s each on 4 vCPUs (AMD EPYC, Intel Xeon).", "r²SCAN relaxation, 128 runs (174 atoms): 106 to 581 s each on 16 vCPUs (AMD EPYC, Intel Xeon).", "HSE06 single point, 4 runs (174 atoms): 406 to 969 s each on 16 vCPUs (AMD EPYC, Intel Xeon)."]}